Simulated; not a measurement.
{"fragment": "C2", "formula": "C2", "covered_by": "Si*, 18 in the cell, or 16.1 a nm²", "face": "CoSi₂(111)", "about": "Part of a network of reactions for the thermal atomic layer deposition of CoSi2 on itself. The slab was cut from the crystal at rev-vdW-DF2's lattice (a = 5.349 Å), and is 10.7 Å thick, with its lowest 50% of atoms held and Si outermost. In rev-vdW-DF2 it had the lowest surface energy of 18 endings of 9 low-index faces that aren't polar, each in its smallest cell, at chemical potentials midway between those of the film's equilibria with its two neighbouring solids. In rev-vdW-DF2's tests of this slab with Cl, CO and an adatom, a finer k-mesh than the energies' moved an energy of adsorption by up to 0.02 eV (1.6%), a wider cell (where the site was the same) by 0.01 eV (1.2%), and more held layers by 0.09 eV (7.5%), where the percentages are of those energies' mean size.", "method": "Plane-wave PAW DFT in our DFT code. rev-vdW-DF2 made the structures and vibrations, from starts that learned potentials proposed, and r²SCAN+rVV10, optB88-vdW and RPBE are single points on those structures. optB88-vdW is close kin to rev-vdW-DF2, so their agreement shows little. RPBE has no dispersion, so it binds large fragments too weakly, to the slab and to each other. A star marks what is adsorbed. Energies are electronic, with no zero-point energy unless they say so. PET-MAD ran with D3 dispersion. The slab is Co36Si72, with its lowest 54 atoms held, in a cell of 1.12 nm² by 27.5 Å, with a dipole correction. Its k-mesh is 2×2 shifted for structures and 3×3 shifted for energies, which are extrapolated from a Gaussian smearing of 0.2 eV. Each energy had a search for lower electronic states. rev-vdW-DF2's also tested for a magnet, and the other methods have spin only where it found one. In a bond or a structure the slab's atoms are marked (s) and the layer's (l), and z is from the slab's highest atom under the layer alone. Atoms count as bonded within 1.22 times the sum of their covalent radii plus 0.1 Å, and hollows of different stacking aren't told apart. Wavenumbers are with the slab held still, so by the reduced mass the stretch of a bond to one of its atoms is too low, by up to about half where that atom is much the lighter. The layer is held still too, so the stretch of a heavy atom's bond to one of its light atoms can be several times too low. The layer serves as the surface. Its atoms stay near their places in the lowest arrangement found in which all touch the slab, and none of the slab's moves by over about 1.8 Å. Each energy is taken against that layer alone. Whatever the equation names is added to the whole layer. Whether such a layer would form, or last at a process's temperature, isn't tested here.", "the_layer_alone_in_rev-vdW-DF2": {"copies_by_their_bonds": {"Si to 1 Si": 9, "Si to 1 Co and 3 Si": 9}, "contacts_of_bonding_length_between_copies": {"Si–Si": 27}}, "known_errors": ["Against 9 binding energies of H, O and small molecules on Ru, Rh and Ir, derived from measurements, the mean absolute error was 0.33 eV (29% of the mean size) in rev-vdW-DF2, 0.49 (43%) in r²SCAN+rVV10, 0.33 (29%) in optB88-vdW and 0.29 (25%) in RPBE. In rev-vdW-DF2, all of them were too strong. RPBE's error is mostly that of NH₃ and two alkanes, which it binds too weakly or not at all. In rev-vdW-DF2, 7 differences between them of over 0.2 eV (0.61 on average) were 25% off, and 100% had the right sign. So rev-vdW-DF2 missed our pass mark (0.2 eV and 25%, with differences under 50% off and 85% right in sign). Trends between faces are barely tested. No measured case had a halogen, a precursor or a large ligand, or was on Mo or a compound.", "No measured case had B, Si, P, a bare cluster or a C–C scission, and the error in an energy of formation grows with each atom.", "That check is of clean faces. Among spectators only two values were checked, water's binding among O on Ru and CO's barrier to burning among O on Rh (with 0.44 of a layer, against the measured 0.5), and the mean absolute error was 0.18 eV (20% of the mean size) in rev-vdW-DF2, 0.33 (37%) in r²SCAN+rVV10, 0.18 (21%) in optB88-vdW and 0.27 (30%) in RPBE. These are too few for a pass.", "A lower arrangement may exist. A fragment that is no step's reactant has seldom had such a start.", "Of 161 random states and tops on covered faces, a search twice as long from another seed found one lower by over 0.1 eV for 29 (18%), by 1.12 eV at most, and only a higher one for 25. It found one for 1 of the 2 that had none.", "In 14 random cases with no spin in the narrower cells, VASP's r²SCAN+rVV10 gave the saddles' heights over their two ends within 0.008 eV of this program's on average (1.0% of their mean size), and 0.04 eV at worst."], "search": "The learned potential PET-MAD relaxed 40 starts, and then 16 changes to the lowest. Another learned potential relaxed the lowest again, with more starts. DFT relaxed 4 of the proposed structures.", "reaction": "2 CH4(g) → C2* + 4 H2(g)", "its_energy_eV": {"covered": {"rev-vdW-DF2": 5.15, "r²SCAN+rVV10": 5.5, "optB88-vdW": 5.02, "RPBE": 5.61, "range": "0.59 eV, 11% of their mean size (0.48 eV without RPBE)", "signs": "agree"}, "clean": {"rev-vdW-DF2": 4.11, "r²SCAN+rVV10": 4.39, "optB88-vdW": 4.05, "RPBE": 4.62}}, "rise_from_the_clean_face_eV": {"rev-vdW-DF2": 1.03, "r²SCAN+rVV10": 1.1, "optB88-vdW": 0.97, "RPBE": 1.0, "range": "0.13 eV, 13% of their mean size (0.13 eV without RPBE)", "signs": "agree"}, "in_rev-vdW-DF2": {"bonded": "C to 1 Si (×2)", "bonded_on_the_clean_face": "C to 1 Co and 1 Si (×2)", "bonds_to_the_slab_Å": {"C1–Si(l)": [1.86], "C2–Si(l)": [1.86]}, "own_bonds_Å": {"C1–C2": 1.25}, "bader_charge_e": -1.5, "bader_charges_e": {"C1": -0.75, "C2": -0.75}, "work_function_eV": {"the_layer_alone": 5.13, "with_it": 5.2}, "structure_Å": "C1 0.00 0.00 4.03; C2 -1.25 0.00 4.03; Si(l) 1.16 0.11 2.57; Si(l) -2.41 0.10 2.57"}, "run_times": ["a search for a fragment's layers with the learned potential PET-MAD (134 atoms): 4,875 s on 16 vCPUs (AMD EPYC).", "anneals by molecular dynamics, and relaxations with a learned potential, and not DFT (126 atoms): 145 s on one shared H100.", "relaxations with a learned potential, and not DFT, 2 runs (126 to 128 atoms): 2 to 5 s each on one shared H100.", "rev-vdW-DF2 relaxation of a slab in our DFT code, 7 runs (126 to 128 atoms): 55 to 169 s each on 16 vCPUs (AMD EPYC, Intel Xeon).", "rev-vdW-DF2 single point on a slab in our DFT code, with a search for lower electronic states, 3 runs (126 to 128 atoms): 25 to 939 s each on 16 vCPUs (AMD EPYC, Intel Xeon).", "a search for a fragment's poses with the learned potential PET-MAD (128 atoms): 342 s on 16 vCPUs (Intel Xeon).", "r²SCAN+rVV10 single point on a slab in our DFT code, with a search for lower electronic states, 2 runs (126 to 128 atoms): 188 to 302 s each on 16 vCPUs (AMD EPYC, Intel Xeon).", "optB88-vdW single point on a slab in our DFT code, with a search for lower electronic states, 2 runs (126 to 128 atoms): 59 to 83 s each on 16 vCPUs (AMD EPYC, Intel Xeon).", "RPBE single point on a slab in our DFT code, with a search for lower electronic states, 2 runs (126 to 128 atoms): 57 to 60 s each on 16 vCPUs (AMD EPYC, Intel Xeon).", "rev-vdW-DF2 force constants of an adsorbate by finite differences in our DFT code (128 atoms): 185 s on 16 vCPUs (AMD EPYC)."]}